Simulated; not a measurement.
{"formula": "CuInTeS", "space_group": "I2_12_12_1", "property": "band gap under pressure", "method": {"name": "r²SCAN+rVV10, from cells of slightly less and more volume with the shape and atoms relaxed, at 0 K", "program": "dft", "known_error": "In our tests of r²SCAN on nine mostly stiff crystals without moments, the gap's dE/d ln V was on average 1.0 eV from the measured one and its dE/dP 7 meV per GPa, though a soft crystal's error per GPa can be many times that."}, "notes": ["The remaining notes are on the crystal's structure and ground state.", "The ground state's two gaps alone don't show whether spin–orbit coupling has inverted the bands.", "r²SCAN+rVV10 puts Cu's and Ag's filled d levels too high, so such a compound's gap is typically 0.6 to 1.1 eV too narrow, and can close."], "caution": "Some of these results are doubtful; see the notes after them.", "structure": {"cell": {"a": 5.834, "b": 5.889, "c": 11.711}, "sites": [["Cu", "4c", 0, 0.25, 0.1512], ["In", "4c", 0, 0.25, 0.6344], ["Te", "4b", 0.25, 0.4557, 0], ["S", "4a", 0.2295, 0, 0.25]], "relaxed_in": "r²SCAN+rVV10", "starting_structure": "a calculated one, made by putting other elements into a structure from the Materials Project or the Crystallography Open Database and relaxing it with the learned potential PET-OMat"}, "values": {"gap_slope_with_pressure_meV_per_GPa": 38.4, "gap_slope_with_log_volume_eV": -2.39, "least_direct_gap_slope_with_log_volume_eV": -2.39, "hydrostatic_bulk_modulus_GPa": 62.2}, "ground_state": {"method": "r²SCAN+rVV10", "program": "dft", "energy_above_hull_meV_per_atom": 47, "band_gap_eV": 0.21, "band_gap_with_spin_orbit_eV": 0.12, "magnetic_order": "none"}, "notes_on_the_results": {"notes": ["With 1% less and more volume (steps of 0.01 in ln V), and the shape and atoms relaxed, the pressure changes by +0.64 and −0.61 GPa, which is a bulk modulus of 62.2 GPa. Each 1% of volume changes a by 0.34%, b by 0.29% and c by 0.38%.", "The r²SCAN+rVV10 gap changes by +24 meV when squeezed and by −23 meV when stretched, so dE/d ln V is −2.39 eV and dE/dP is 38.4 meV per GPa.", "The gap stays direct, so the least direct gap has nearly the same slope.", "Spin–orbit coupling may invert the bands, and these values, which leave it out, could then be far off."]}, "run_times": {"this_property": ["r²SCAN+rVV10 relaxation in a fixed cell, 6 runs (8 atoms, 200 k-points): from 8 s (1 step) to 18 s (4 steps) on 16 vCPUs (AMD EPYC), summing to 82 s.", "r²SCAN+rVV10 single point with band energies, 3 runs (8 atoms, 128 k-points, bands at 115 k-points): 11 to 13 s each on 16 vCPUs (AMD EPYC), summing to 36 s.", "Together these used 31 vCPU-minutes."]}}